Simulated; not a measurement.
{"series": "Guests making the same hops into vacancies of amorphous Ti₃₅Al₁₅N₅₀, in which only the guest changes", "guest": "P", "host": "amorphous Ti₃₅Al₁₅N₅₀", "what": "One P atom on a site of Ti, hopping into a vacancy of that site's element beside it. A real glass needn't diffuse by vacancies, which can close up, above all when it's warm.", "method": "Plane-wave PAW DFT in our DFT code, in neutral cells at the host's own lattice, with a Gaussian smearing of 0.1 eV and no vibrational terms. r²SCAN relaxed the atoms to about 0.025 eV/Å, and ran climbing-image elastic bands to 0.06, at the one k-point (¼, ¼, ¼) and without the program's default test that a top has only one unstable direction. Its energies are single points with a search for lower electronic states, on a shifted 2×2×2 mesh, with a smooth cutoff centred on 510 eV, and are extrapolated to no smearing. PBEsol and RPBE have the same structures, scaled to the host's volume in that functional, with no relaxation or search of their own, so a very low barrier can come out negative. They start from r²SCAN's state, or for a foreign guest from V to Ni afresh, with a moment on it.", "search": "The learned potential PET-MAD-S 1.6 tried 24 random vacancies, each with up to three of its nearest like atoms. 23 stayed open at both ends of a hop with a barrier, and each took its easiest such hop. r²SCAN ran 12 of them for the host's own atom, and these are among those that it confirmed. So they aren't a fair sample of all its sites, and probably favour that atom over a guest. A guest starts from that atom's band. The potential also relaxed three bowed paths for it, and r²SCAN ran the lowest that went another way, if that was about as low. Other neighbours' hops, and the vacancy's way back round the guest, weren't tried.", "definitions": "The substitution energy is that of exchanging a host atom for the guest, with both elements as reservoirs. It and the binding count from any lower state to which the host relaxed once its atom was put back (host_settled_by_eV). A vacancy's formation energy is against its own element too. The binding is positive where the guest makes the vacancy cheaper to form. The barrier is the path's top over its start. The activation over the host's own atom is the guest's barrier, less that atom's on the same hop and less the binding. An element's reference is its crystal, relaxed in each functional: black P, which swells by over 30% in RPBE; hexagonal close-packed Ti. A rate is (kT/h) exp(−barrier/kT), with that prefactor assumed, for a guest that is already at the start. It ignores the hop back, and so is no rate of diffusion. Neighbours lie within 0.45 Å of the sum of the two covalent radii. Charges and volumes are Bader's, and are null where the program warned of unstable basins at or beside the guest, and for Be, whose charges proved erratic. Moments are Hirshfeld's, and in a host that is otherwise no magnet a small one on the cell alone may be an artefact. atoms_near lists those within 3.6 Å of the guest, by their x, y and z from it in Å. band is at the one k-point, and gives each image's distance of the guest from its start in Å, and its energy in eV. Of the other bands, an unfinished one was usually stopped as too high, so its top is no saddle, and one to no well ends under 0.05 eV below its top. band's_warnings are the program's own codes. estimated_change_at_a_relaxed_volume_eV comes from the pressures and the bulk modulus, and isn't included in any value.", "lab_check": "This sort of host hasn't been checked. In metallic glasses, changes between guests in the main method's mean activation over the host's own atom missed those in measured activation energies of diffusion by 105% of their size.", "known_errors": "Sites differ, and one guest's barriers in one host scatter by a median 60% of their mean. A missed path leaves a barrier too high. Twice as many bowed paths from another seed moved 48 barriers by a mean of 0.000 eV (0.0% of their mean size). Going from the one k-point to the mesh moved 1309 barriers of voids and vacancies by a mean of 0.05 eV (5% of their mean size), and a 3×3×3 mesh then moved 16 voids' barriers by a mean of 0.02 eV (1% of their mean size). VASP's r²SCAN, on the same structures, differed from 23 barriers by a mean of 0.005 eV (0.5% of their mean size). The test of a top's order left 13 voids' barriers unchanged, 12 of them in metallic glasses. Three more, in trial cells of nitrides, gave no comparison, as the repeat found a lower start. No larger cell was tried.", "the_host": {"cells": "3 periodic cells with no surface, chosen from four or five for a low energy and no strong Bragg peak, though so small a cell can be partly ordered or demixed. Learned potentials quenched them from the melt (NEP89, under 1 GPa, at about 400 K/ps; PET-MAD-S 1.6 at about 200 K/ps), with springs to keep hot anions from pairing. The learned PET-MAD-S 1.6 annealed each briefly and kept whichever of 430 or more local disturbances, swaps of unlike atoms among them, lowered it, and r²SCAN relaxed it to about zero stress. Such a glass can still settle further, and a deposited film can be more porous, less pure or crystalline.", "atoms_in_a_cell": {"Al": 18, "N": 60, "Ti": 42}, "in_r²SCAN_without_spin": {"density_g_cm3": 4.16, "one_cell's_rough_bulk_modulus_GPa": 170, "states_at_the_Fermi_level_per_eV_and_atom": 0.29, "mean_Bader_charges_e": {"Al": 2.34, "N": -1.94, "Ti": 1.77}}}, "over_the_hops": {"on_Ti_sites": {"substitution_energy_eV": {"count": 4, "mean": {"r²SCAN": 3.81, "PBEsol": 3.6, "RPBE": 3.56}, "r²SCAN's_range": [3.28, 4.05], "r²SCAN's_standard_error": 0.18, "methods'_agreement_beyond_0.05_eV": {"on_each_member's_sign": {"agree": 4, "disagree": 0}, "on_each_pair's_order": {"agree": 3, "disagree": 3}}}, "activation_over_the_host's_own_atom_eV": {"count": 2, "mean": {"r²SCAN": -0.16, "PBEsol": -0.41, "RPBE": -0.27}, "r²SCAN's_range": [-0.46, 0.15], "r²SCAN's_standard_error": 0.3, "methods'_agreement_beyond_0.05_eV": {"on_each_member's_sign": {"agree": 1, "disagree": 1}, "on_each_pair's_order": {"agree": 1, "disagree": 0}}}}}, "hops": [{"hop": 1, "cell": 1, "between_sites_of": "Ti", "substitution_energy_eV": {"r²SCAN": 3.92, "PBEsol": 3.77, "RPBE": 3.73}, "activation_over_the_host's_own_atom_eV": {"r²SCAN": 0.15, "PBEsol": -0.14, "RPBE": -0.2}, "barrier_of_the_host's_own_atom_eV": {"r²SCAN": 0.31, "PBEsol": 0.4, "RPBE": 0.37}, "vacancy's_formation_energy_with_no_guest_eV": {"r²SCAN": 3.22, "RPBE": 2.9}, "in_r²SCAN": {"with_no_vacancy": {"distance_from_the_site_Å": 0.7, "neighbours": {"N": {"count": 2, "shortest_Å": 1.71, "mean_Å": 1.72}, "Ti": {"count": 4, "shortest_Å": 2.53, "mean_Å": 2.82}}, "charge_e": 1.16, "volume_Å³": 13.4, "moment_μB": 0.0, "cell's_moment_μB": 0.9}, "at_the_start": {"neighbours": {"N": {"count": 3, "shortest_Å": 1.69, "mean_Å": 1.76}, "Ti": {"count": 4, "shortest_Å": 2.71, "mean_Å": 2.83}}, "charge_e": 2.04, "volume_Å³": 12.3, "moment_μB": 0.0, "cell's_moment_μB": 0.7, "atoms_near": "N -0.05 1.42 0.91; N 1.72 -0.37 0.18; N -0.58 -1.19 1.23; Ti 1.90 1.41 1.33; Ti -0.53 0.29 2.65; N -0.96 -2.00 -1.58; Ti 1.35 -1.60 1.83; Ti -1.37 -2.77 0.18; Ti 2.89 0.70 -1.12; N 1.56 0.20 2.85; Al -0.45 -1.16 -3.22; N -3.34 0.58 -0.90; Ti -1.33 2.84 1.60; Ti 0.67 2.25 -2.63; N 2.48 -1.22 -2.21; Ti 2.63 -2.35 -0.33; N 0.47 0.40 -3.50"}, "at_the_top": {"neighbours": {"N": {"count": 2, "shortest_Å": 1.64, "mean_Å": 1.67}, "Ti": {"count": 4, "shortest_Å": 2.78, "mean_Å": 2.91}}, "charge_e": 1.82, "volume_Å³": 13.8, "moment_μB": 0.0, "cell's_moment_μB": 0.9, "atoms_near": "N 0.20 1.32 0.95; N -0.29 -1.22 1.15; N 2.42 -0.54 0.43; N -0.65 -2.10 -1.54; Ti -0.27 0.16 2.76; Ti 2.18 1.21 1.33; Ti 1.60 -1.62 1.90; Ti -1.04 -2.88 0.21; N -2.99 0.44 -0.87; Ti -0.98 2.77 1.71; Al -0.14 -1.27 -3.18; N 1.78 0.13 2.94; Ti 3.23 0.55 -1.06; Ti 1.01 2.13 -2.59; N -1.00 2.40 -2.36; Al -2.23 0.92 -2.59; N 0.79 0.29 -3.45; N -1.99 1.25 2.69"}, "moving_most_across_the_top": "N, 2.5 Å from the guest", "at_the_end": {"neighbours": {"N": {"count": 3, "shortest_Å": 1.63, "mean_Å": 1.69}, "Ti": {"count": 2, "shortest_Å": 2.56, "mean_Å": 2.6}}, "charge_e": 2.09, "volume_Å³": 10.4, "moment_μB": 0.0, "cell's_moment_μB": 1.2}, "jump_Å": 3.48, "neighbours_left_behind": 7, "other_atoms_that_moved_over_1_Å": ["N 1.3", "N 1.2"], "band": [[0.0, 0.0], [0.3, 0.39], [0.8, -0.69], [1.0, -1.62], [1.1, -1.51], [1.1, -2.76], [2.0, -3.12], [2.1, -3.85], [2.6, -3.69], [2.8, -3.3], [3.5, -3.59]], "band's_warnings": ["neb_end_point"], "other_bands'_tops_eV": ["0.60"], "moved_with_spin": false, "rise_in_the_cell's_pressure_from_start_to_top_GPa": 0.36, "estimated_change_at_a_relaxed_volume_eV": {"barrier": 0.01}}, "notes_on_the_results": {"doubts": ["At the end, a host atom lies over 1 Å from its place in the hop of the host's own atom."]}}, {"hop": 2, "cell": 1, "between_sites_of": "Ti", "no_binding": "The guest's places with and without the vacancy are 2.1 Å apart, so the difference between two sites would count as binding.", "doubts": ["At the start, the guest lies over 1 Å from its place in the hop of the host's own atom."], "substitution_energy_eV": {"r²SCAN": 4.05, "PBEsol": 3.68, "RPBE": 3.87}, "barrier_of_the_host's_own_atom_eV": {"r²SCAN": 0.92, "PBEsol": 0.98, "RPBE": 0.81}, "in_r²SCAN": {"with_no_vacancy": {"distance_from_the_site_Å": 0.6, "neighbours": {"Al": {"count": 2, "shortest_Å": 2.4, "mean_Å": 2.47}, "N": {"count": 3, "shortest_Å": 1.7, "mean_Å": 1.72}, "Ti": {"count": 2, "shortest_Å": 2.78, "mean_Å": 2.92}}, "charge_e": 1.87, "volume_Å³": 11.0, "moment_μB": 0.0, "cell's_moment_μB": 1.1}, "at_the_start": {"neighbours": {"Al": {"count": 1, "shortest_Å": 2.25, "mean_Å": 2.25}, "N": {"count": 1, "shortest_Å": 1.77, "mean_Å": 1.77}, "Ti": {"count": 4, "shortest_Å": 2.43, "mean_Å": 2.83}}, "charge_e": -0.49, "volume_Å³": 22.0, "moment_μB": 0.0, "cell's_moment_μB": 0.2, "atoms_near": "N 1.67 0.27 0.54; Al -1.85 0.86 0.96; Ti 1.99 -0.37 -1.33; Ti -0.60 1.57 -2.24; N 1.07 -2.04 -1.84; N 1.03 -2.65 0.95; Ti -0.68 -2.25 1.87; N 0.22 -0.65 2.97; Ti -0.44 -2.96 -0.68; N 1.35 0.87 -2.63; Ti 1.98 -1.10 2.26; N -2.53 -0.97 1.79; Al 2.33 1.74 1.53; N -1.10 -0.28 -3.37"}, "at_the_top": {"neighbours": {"Al": {"count": 1, "shortest_Å": 2.66, "mean_Å": 2.66}, "N": {"count": 2, "shortest_Å": 1.74, "mean_Å": 1.92}, "Ti": {"count": 2, "shortest_Å": 2.54, "mean_Å": 2.57}}, "charge_e": 0.44, "volume_Å³": 19.4, "moment_μB": 0.0, "cell's_moment_μB": 0.5, "atoms_near": "N 1.10 -1.03 0.87; N 0.41 -0.73 -1.94; Ti 0.89 -2.28 -0.65; Ti -1.65 0.05 -2.01; Al 1.75 0.28 1.98; N -1.56 1.86 -1.16; Al -2.39 -0.90 0.99; N 0.29 1.08 2.83; N 1.28 2.79 -1.25; N 2.93 1.60 1.28"}, "moving_most_across_the_top": "the guest", "at_the_end": {"neighbours": {"N": {"count": 3, "shortest_Å": 1.63, "mean_Å": 1.67}, "Ti": {"count": 4, "shortest_Å": 2.54, "mean_Å": 2.73}}, "charge_e": 2.35, "volume_Å³": 9.1, "moment_μB": 0.0, "cell's_moment_μB": 0.8}, "jump_Å": 2.89, "neighbours_left_behind": 3, "other_atoms_that_moved_over_1_Å": ["N 1.3"], "band": [[0.0, 0.0], [0.6, 0.21], [1.1, 0.46], [1.5, 0.78], [1.8, 1.66], [2.0, 1.42], [2.7, 1.48], [2.8, 1.59], [2.9, 1.22], [2.9, 1.13]], "other_bands'_tops_eV": ["1.70"], "moved_with_spin": false, "rise_in_the_cell's_pressure_from_start_to_top_GPa": -0.45, "estimated_change_at_a_relaxed_volume_eV": {"barrier": 0.02}}}, {"hop": 3, "cell": 2, "between_sites_of": "Ti", "substitution_energy_eV": {"r²SCAN": 3.28, "PBEsol": 3.19, "RPBE": 3.02}, "activation_over_the_host's_own_atom_eV": {"r²SCAN": -0.46, "PBEsol": -0.68, "RPBE": -0.34}, "barrier_of_the_host's_own_atom_eV": {"r²SCAN": 0.62, "PBEsol": 0.72, "RPBE": 0.52}, "vacancy's_formation_energy_with_no_guest_eV": {"r²SCAN": 2.84, "PBEsol": 3.07, "RPBE": 2.36}, "in_r²SCAN": {"with_no_vacancy": {"distance_from_the_site_Å": 0.5, "neighbours": {"N": {"count": 3, "shortest_Å": 1.64, "mean_Å": 1.67}, "Ti": {"count": 6, "shortest_Å": 2.45, "mean_Å": 2.74}}, "charge_e": 2.29, "volume_Å³": 7.8, "moment_μB": 0.0, "cell's_moment_μB": 1.4}, "at_the_start": {"neighbours": {"N": {"count": 3, "shortest_Å": 1.61, "mean_Å": 1.67}, "Ti": {"count": 5, "shortest_Å": 2.42, "mean_Å": 2.67}}, "charge_e": 2.32, "volume_Å³": 8.0, "moment_μB": 0.0, "cell's_moment_μB": 0.2, "atoms_near": "N 1.05 0.84 -0.89; N -0.91 1.19 0.77; N -1.13 -0.81 -1.00; Ti -0.19 -0.04 2.42; Ti -0.38 0.47 -2.58; N 0.82 -2.54 -0.18; Ti 0.87 2.40 0.80; Ti -1.03 -2.41 0.66; N -1.67 -1.09 1.85; N 1.65 0.88 2.10; Ti -2.82 0.12 0.62; Ti 0.16 -2.49 -1.90; Al 1.41 2.49 -1.76; Al 3.22 0.36 1.13; N -1.87 1.69 -2.39; N 0.79 -1.07 -3.23; Al -2.83 -1.53 -1.49; N -0.07 3.48 -0.86"}, "at_the_top": {"neighbours": {"N": {"count": 4, "shortest_Å": 1.62, "mean_Å": 1.87}, "Ti": {"count": 6, "shortest_Å": 2.43, "mean_Å": 2.76}}, "charge_e": 2.04, "volume_Å³": 8.4, "moment_μB": 0.0, "cell's_moment_μB": 0.1, "atoms_near": "N 0.90 1.05 -0.84; N -1.34 -0.54 -0.94; N -1.11 1.46 0.84; N 0.65 -2.02 -0.21; Ti -0.40 0.25 2.39; Ti -1.33 -2.18 0.67; Ti -0.60 0.77 -2.51; N -1.88 -0.85 1.85; Ti 0.57 2.64 0.81; N 1.45 1.15 2.15; Ti -0.08 -2.18 -1.92; Ti -2.95 0.43 0.62; Al 3.01 0.66 1.16; N 0.55 -0.77 -3.22; Al 1.25 2.74 -1.71; Al -3.04 -1.25 -1.47"}, "moving_most_across_the_top": "the guest", "at_the_end": {"neighbours": {"N": {"count": 4, "shortest_Å": 1.63, "mean_Å": 1.66}, "Ti": {"count": 3, "shortest_Å": 2.86, "mean_Å": 2.98}}, "charge_e": 3.52, "volume_Å³": 3.9, "moment_μB": 0.0, "cell's_moment_μB": 0.3}, "jump_Å": 3.02, "neighbours_left_behind": 6, "other_atoms_that_moved_over_1_Å": [], "band": [[0.0, 0.0], [0.4, 0.35], [1.4, -0.89], [1.6, 0.17], [1.8, -1.17], [2.6, -1.27], [2.6, -0.66], [3.0, -1.05], [2.3, 0.09], [2.3, -0.26], [3.0, -1.67]], "moved_with_spin": false, "rise_in_the_cell's_pressure_from_start_to_top_GPa": -0.63, "estimated_change_at_a_relaxed_volume_eV": {"barrier": -0.01}}}, {"hop": 4, "cell": 3, "between_sites_of": "Ti", "no_binding": "The guest's places with and without the vacancy are 1.6 Å apart, so the difference between two sites might count as binding.", "substitution_energy_eV": {"r²SCAN": 4.01, "PBEsol": 3.75, "RPBE": 3.63}, "barrier_of_the_host's_own_atom_eV": {"r²SCAN": 0.59, "PBEsol": 0.45, "RPBE": 0.56}, "vacancy's_formation_energy_with_no_guest_eV": {"r²SCAN": 2.75, "PBEsol": 3.31, "RPBE": 2.3}, "in_r²SCAN": {"with_no_vacancy": {"distance_from_the_site_Å": 0.4, "neighbours": {"Al": {"count": 1, "shortest_Å": 2.51, "mean_Å": 2.51}, "N": {"count": 3, "shortest_Å": 1.68, "mean_Å": 1.7}, "Ti": {"count": 2, "shortest_Å": 2.52, "mean_Å": 2.65}}, "charge_e": 2.21, "volume_Å³": 8.1, "moment_μB": 0.0, "cell's_moment_μB": 0.0}, "at_the_start": {"neighbours": {"Al": {"count": 1, "shortest_Å": 2.58, "mean_Å": 2.58}, "N": {"count": 4, "shortest_Å": 1.61, "mean_Å": 1.67}, "Ti": {"count": 1, "shortest_Å": 2.85, "mean_Å": 2.85}}, "charge_e": 3.51, "volume_Å³": 4.0, "moment_μB": 0.0, "cell's_moment_μB": 2.3, "atoms_near": "N -0.65 -1.21 -0.84; N 1.59 0.49 -0.15; N -0.71 1.41 -0.56; N 0.14 -0.21 1.69; Al 1.50 1.26 1.68; Ti 1.27 2.42 -0.81; Al -2.54 -1.19 -1.04; Ti -0.27 -1.15 -2.97; Al -1.92 2.53 0.35; N -2.00 1.67 2.05; Al -1.16 -0.80 3.01; N 1.18 2.98 1.12; Ti 1.49 -1.67 2.59; N -3.45 -0.13 0.19; Ti 3.29 0.23 -1.06; Ti -1.17 2.11 -2.49; N 1.50 -2.43 -2.03; N -0.10 -3.53 0.50"}, "at_the_top": {"neighbours": {"Al": {"count": 1, "shortest_Å": 2.56, "mean_Å": 2.56}, "N": {"count": 3, "shortest_Å": 1.55, "mean_Å": 1.6}, "Ti": {"count": 1, "shortest_Å": 2.91, "mean_Å": 2.91}}, "charge_e": 3.13, "volume_Å³": 6.2, "moment_μB": 0.0, "cell's_moment_μB": 0.1, "atoms_near": "N -0.97 -0.68 -1.00; N 1.28 0.93 -0.31; N -0.18 0.28 1.59; Al 1.10 1.80 1.44; N -1.10 2.22 -1.11; Ti 1.17 -1.19 2.39; Ti 0.77 2.83 -1.13; N 2.43 -1.75 0.96; N -0.51 -3.13 0.10; Al -2.85 -0.74 -1.18; N 1.14 -1.93 -2.31; Al -1.53 -0.36 2.82; Ti -0.59 -0.70 -3.18; Ti 2.93 0.71 -1.40; Ti -0.33 -2.95 -1.87"}, "moving_most_across_the_top": "the guest", "at_the_end": {"neighbours": {"Al": {"count": 1, "shortest_Å": 2.65, "mean_Å": 2.65}, "N": {"count": 3, "shortest_Å": 1.63, "mean_Å": 1.68}, "Ti": {"count": 1, "shortest_Å": 2.5, "mean_Å": 2.5}}, "charge_e": 2.28, "volume_Å³": 8.8, "moment_μB": 0.0, "cell's_moment_μB": 0.4}, "jump_Å": 1.16, "neighbours_left_behind": 2, "other_atoms_that_moved_over_1_Å": [], "band": [[0.0, 0.0], [0.0, 0.01], [0.0, 0.03], [0.0, 0.07], [0.3, 0.95], [0.7, 1.69], [1.1, 1.0], [1.2, 0.86]], "moved_with_spin": false, "rise_in_the_cell's_pressure_from_start_to_top_GPa": 0.81, "estimated_change_at_a_relaxed_volume_eV": {"barrier": 0.0}}}], "run_times": ["r²SCAN relaxations and elastic bands in our DFT code, for a hop into a vacancy, 4 runs (119 atoms): 36 to 44 s each on one H200.", "searches for lower electronic states, and single points in r²SCAN, PBEsol and RPBE, in our DFT code, 6 runs (119 to 120 atoms): 34 to 154 s each on one H200.", "a search for paths on the learned potential PET-MAD-S 1.6, 4 runs (119 atoms): 883 to 957 s each on 4 vCPUs (AMD EPYC).", "r²SCAN relaxations and elastic bands in our DFT code, for a hop into a vacancy, 4 runs (119 atoms): 29 to 111 s each on one H100.", "searches for lower electronic states, and single points in r²SCAN, PBEsol and RPBE, in our DFT code, 9 runs (119 to 120 atoms): 42 to 214 s each on one H100.", "r²SCAN relaxations in our DFT code, of a guest on the host's site, 4 runs (120 atoms): 126 to 179 s each on 8 vCPUs (AMD EPYC 9755).", "r²SCAN relaxation of an element's crystal in our DFT code, 2 runs (2 to 4 atoms): 12 to 27 s each on 8 vCPUs (AMD EPYC).", "PBEsol relaxation of an element's crystal in our DFT code, 2 runs (2 to 4 atoms): 8 to 21 s each on 8 vCPUs (AMD EPYC).", "RPBE relaxation of an element's crystal in our DFT code, 2 runs (2 to 4 atoms): 8 to 36 s each on 8 vCPUs (AMD EPYC)."]}